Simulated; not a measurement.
{"formula": "InVF4", "space_group": "C2/c", "property": "altermagnetism and spin splitting", "method": {"name": "r²SCAN+U (U = 1 eV on V)", "program": "dft", "known_error": "Its classing of a given order agreed with a second analysis for all 137 antiferromagnets in our tests, and r²SCAN overstated the largest splitting by 40% in the one metal that we set against photoemission (Yang et al., arXiv:2405.12575)."}, "notes": ["These values belong to the calculated collinear order, which may well not be the real one, and another order would have others.", "In the calculated order, spins are opposed in all of the V–V pairs at 3.74 Å and in none at 5.12 Å. The real crystal's pattern can be another.", "A mean splitting is over a k-mesh with points where symmetry allows no splitting, which in our tests made it typically 5% too low, and can hide most of a small one.", "The remaining notes are on the crystal's structure and ground state.", "In our tests on five chlorides and bromides, the gap in r²SCAN with a U was up to 1.5 eV too narrow. We have tested no fluoride, whose gap may be several eV too narrow.", "r²SCAN+U can choose the wrong magnetic order, or give one to a crystal that really has none."], "caution": "Some of these results are doubtful; see the notes after them.", "values": {"is_altermagnet": true, "largest_spin_moment_within_a_sphere_μB": 1.52, "wave_type": "d", "mean_splitting_in_the_top_1_eV_of_filled_states_eV": 0.079, "mean_splitting_in_the_bottom_1_eV_of_empty_states_eV": 0.02, "largest_splitting_in_those_filled_states_eV": 0.379, "is_clearly_below_other_sorts_of_order": false, "best_other_order_less_best_altermagnet_meV_per_magnetic_atom": 0.0}, "structure": {"cell": {"a": 13.287, "b": 5.118, "c": 5.466, "beta": 107.52}, "sites": [["In", "4e", 0, 0.2329, 0.25], ["V", "4c", 0.25, 0.25, 0], ["F", "8f", 0.1106, 0.3847, 0.9284], ["F", "8f", 0.2089, 0.0555, 0.6817]], "relaxed_in": "r²SCAN+U (U = 1 eV on V)", "starting_structure": "a calculated one from the Alexandria database"}, "ground_state": {"method": "r²SCAN+U", "program": "dft", "energy_above_hull_meV_per_atom": 0, "magnetic_order": "antiferromagnetic"}, "notes_on_the_results": {"notes": ["It is an altermagnet, of d-wave type. No translation or inversion takes one spin's atoms to the other's, but a twofold rotation does. So the two spins' bands are split, with a sign that changes across two surfaces through Γ. Of the orders that were searched, the best that isn't an altermagnet lies within 0.5 meV per V of it, which is too close to rank. That compares the best order of each sort on the structure and k-points of the search's rougher runs, and so leaves out what each gains by relaxing. The two oppose about the same shares of the near pairs of spins, so a list of orders by those shares may show them as one. An order that alternates from cell to cell is no altermagnet. For each of the 5 distinct ways to double the cell, the one that is most like this order was also run, with no atom moved from this order's own relaxed structure. The lowest of those, which alternates across the (100) planes, lies within 0.5 meV per V of it, which is too close to rank. The energy that is given for the best other order counts the lowest of the doubled cells too.", "The splittings leave out spin–orbit coupling, and are between each band and the same band of the other spin at its k-point. The largest splitting found in the top 1 eV of the filled states is 0.38 eV, between −0.76 and −0.38 eV from the valence top, at a point near k = (0.5, 0.3, −0.25). Bands are paired in order of energy, which understates a splitting where they cross. Here k is in the reciprocal axes of the conventional cell."]}, "run_times": {"this_property": ["r²SCAN+U single point, 6 runs (spin-polarised): from 9 s (12 atoms, 120 k-points) to 29 s (24 atoms, 60 k-points) on 16 vCPUs (AMD EPYC), summing to 1.7 min."]}}